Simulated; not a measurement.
{"formula": "Ba2Au3ZnSb4", "space_group": "P-4m2", "property": "Bader charges", "method": {"name": "r²SCAN+rVV10, with Bader's analysis of the density", "program": "our DFT code", "known_error": "In our tests on over 100 crystals, our DFT code's and VASP's mean charges of an element differed by 0.01 e in the median, and by about 0.3 e at most, in perchlorates, where our DFT code's match a calculation with all the electrons."}, "notes": ["Sites are numbered by element in the order of the structure's list, and are given only where an element's atoms differ by 0.05 e or more.", "A Bader charge is not an oxidation state: in a salt it's usually smaller, and in an alloy it also counts how the atoms share the space.", "Our own script averages the atoms' charges, and gives any maximum of the density on a bond between two like atoms of a non-metal or metalloid to those atoms.", "Electrons between the atoms, as in an electride, count as an atom's unless the density has a maximum there.", "The values leave out spin–orbit coupling."], "structure": {"cell": {"a": 4.89, "c": 10.997}, "sites": [["Ba", "2g", 0, 0.5, 0.2416], ["Au", "1a", 0, 0, 0], ["Au", "2g", 0, 0.5, 0.6292], ["Zn", "1b", 0.5, 0.5, 0], ["Sb", "1c", 0.5, 0.5, 0.5], ["Sb", "1d", 0, 0, 0.5], ["Sb", "2g", 0, 0.5, 0.8751]], "relaxed_in": "r²SCAN+rVV10", "starting_structure": "a calculated one from the Alexandria database"}, "values": {"mean_charges_e": {"Ba": 1.34, "Au": -0.78, "Zn": 0.18, "Sb": -0.13}, "charges_of_unlike_sites_e": {"Au1": -0.74, "Au2": -0.8, "Sb1": 0.05, "Sb2": 0.05, "Sb3": -0.31}, "mean_basin_volumes_Å3": {"Ba": 27.1, "Au": 26.4, "Zn": 18.1, "Sb": 27.9}}, "ground_state": {"method": "r²SCAN+rVV10", "program": "our DFT code", "energy_above_hull_meV_per_atom": 30, "magnetic_order": "none"}, "run_times": {"this_property": ["Our DFT code, r²SCAN+rVV10 single point with Bader charges (10 atoms, 384 k-points): 55 s on 4 vCPUs (AMD EPYC)."]}}